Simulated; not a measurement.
{"formula": "PdTe2", "space_group": "P-3m1", "property": "the paramagnet's gap, local moments and mass enhancement, from its d electrons' repulsion", "method": {"name": "DFT+DMFT, starting from the crystal as relaxed in r²SCAN+rVV10", "program": "w2dynamics 1.1.5; Quantum ESPRESSO 7.5; TRIQS 4.0.2", "settings": {"double_counting": "fixed", "kelvin": 600, "anion_u": true}, "run_in": "r²SCAN+DMFT at 600 K with a fixed double counting", "by_quantity": ["band gap, Sommerfeld coefficient: r²SCAN+DMFT at 600 K with a fixed double counting, paramagnetic"], "in_general": "Dynamical mean-field theory solves open d shells' density–density repulsion by quantum Monte Carlo, without magnetic order, spin–orbit coupling or correlations between atoms. It starts from DFT, with a fixed U lowering anions' p levels. U is from linear response (±0.5 eV), and J 70% of the atom's. Gaps are mostly within 1 eV of measurement (Fe₂O₃'s is nearly doubled), γ within about threefold. Some Mott insulators stay metallic. Its bands are r²SCAN's, or PBEsol's if that loop fails, lets a d count run away or loses a high spin. In our tests its gaps on r²SCAN's and PBEsol's bands differed by up to about 0.8 eV, either way. On r²SCAN's its γ was lower in 9 of 10 metals, typically by 15%, and so further below measurement in 8. On r²SCAN's bands over a third of the high-spin oxides of Mn, Fe and Co didn't settle, and so got no values. On PBEsol's, the fluoride MnF₂'s gap is 2 to 4 eV too narrow. Quantum ESPRESSO gives the bands and U. TRIQS gives the orbitals and lattice sums, and w2dynamics the Monte Carlo, which TRIQS repeats. Our own scripts run the loop, fit the self-energy, and derive gaps, masses and γ.", "caveats": ["Peaks that lie over 1 eV away are rough, and may merge.", "A broad band may give none, though it holds many states. A lasting moment is the square root of the spin's correlation over an imaginary time of ħ/2kT.", "Hund's coupling, the double counting and the use of a U on anions were chosen here to suit measured gaps, masses and heat capacities, perhaps including this crystal's."]}, "notes": ["DFT+DMFT of the paramagnet at 600 K, by w2dynamics and TRIQS on Quantum ESPRESSO's r²SCAN bands without spin (with a GGA's pseudopotentials). The p levels are lowered by a fixed U, from linear response in other compounds: 2 eV on Te. The d shells have U from linear response in PBEsol and J at 70% of the free atom's: 5.3 and 0.70 eV for Pd. The double counting is fixed at the bands' own d counts, which holds the shells near those, in place of the density's feedback."], "structure": {"cell": {"a": 4.052, "c": 5.161}, "sites": [["Pd", "1a", 0, 0, 0], ["Te", "2d", "1/3", "2/3", 0.2658]], "relaxed_in": "r²SCAN+rVV10", "starting_structure": "a measured one from the Crystallography Open Database"}, "values": {"paramagnet's_state_by_DMFT_(insulator_semimetal_bad_metal_damped_metal_or_Fermi_liquid)": "Fermi liquid", "paramagnet's_gap_by_DMFT_in_eV": 0, "magnetic_ions'_share_of_the_states_at_the_poorer_edge_of_the_gap_by_DMFT_taken_as_0_if_there_is_no_gap_or_a_wide_band_sets_it_in_%": 0, "mass_enhancement_by_DMFT": 1.0, "electronic_heat_capacity_coefficient_γ_by_DMFT_per_formula_unit_in_mJ/(mol_K²)": 3.2, "paramagnet's_largest_lasting_local_moment_along_one_axis_by_DMFT_in_μB": 0.0, "largest_instantaneous_local_moment_along_one_axis_by_DMFT_in_μB": 0.83}, "notes_on_the_results": {"notes": ["The paramagnet has no gap. Within a few kT of the Fermi level it has 0.47 states per eV per atom, against 0.46 in the bands. Its quasiparticles are 1.02 times as heavy as band electrons. Without that mass, but shifted by the self-energy and interpolated onto a finer mesh, their bands would have 0.44 states per eV per atom over about 0.1 eV at the Fermi level, or 1.3 per formula unit. With the mass, that gives a γ of 3.2 mJ/(mol K²) per formula unit, or 1.1 per atom, to which phonons would add. Those shifted bands' states are 20% Pd d, and the mass is the mean over them of each orbital's own, which is 1 − Im Σ/ω at the first Matsubara frequency, with 1 for the rest. With neither the mass nor the shift, the same sum gives 1.3 states per eV per formula unit, and a γ of 3.2. The quasiparticles are long-lived, with no lasting moment of over 1.0 μB, so it is a Fermi liquid. Their scattering rate, as a half-width, is under 0.05 kT.", "Pd's d shell holds 9.26 electrons with its share of the bonds (9.15 in the bands), and that number fluctuates by ±0.67. Electrons in each orbital, lowest level first, with its mass enhancement (x lies along a, and z at right angles to a and b): t₂g 1.98 (1.08) × 2; t₂g (dz²) 1.98 (1.08); eg 1.66 (1.10) × 2.", "Pd's moment is 0.83 μB at any instant, as a root mean square along one axis, and 0.03 μB of that lasts rather than being screened. Independent electrons with these occupations would have 0.79 μB at any instant. Its d states peak at about −3.6 eV from the Fermi level. Peaks that lie over 1 eV away are rough, and may merge. A broad band may give none, though it holds many states. A lasting moment is the square root of the spin's correlation over an imaginary time of ħ/2kT. In a Fermi liquid it shrinks on cooling, and under about 0.15 μB it can't be told from zero."]}, "run_times": {"this_calculation": ["Quantum ESPRESSO, DFPT@PBEsol linear-response Hubbard U with its ground state (3 atoms, 1 perturbed atom, coarse k- and q-meshes): 45 s on 16 vCPUs (AMD EPYC)."]}}